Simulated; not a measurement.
{"series": "On surfaces of ZrF₄, a metal atom takes 1 H in exchange for the surface's halide", "what_changes": "the face or the site", "about": "These values are gathered from the members' own records, and the series may have further members that aren't given here. A pair of members is compared in the methods that have both. The methods disagree on it if two put it in opposite orders, each by more than any stated margin, and it's otherwise too close to tell if one is within that margin. Signs are counted likewise. A percentage is null where the mean size is within the margin. Agreement between methods doesn't show that they're right.", "quantities": [{"quantity": "the energy to take up the last ligand from its acid, in eV", "methods_and_checks": ["A model of a step in thermal atomic layer etching. Materials and reagents are varied systematically, so this pair needn't be a known or workable etch. Each value is the energy of its equation's right side less the left, so a large positive one is a very unfavourable step. What isn't in square brackets is a gas. Each gas is the one written molecule, though some would condense or form dimers, as those of Al and Ga do strongly. Plane-wave PAW DFT, with no zero-point terms. Learned potentials proposed the structures, r²SCAN+rVV10 converged them, and any other method is a single point on those. RPBE has no dispersion term, so can put a state that dispersion binds, as it does a large adsorbed molecule, far too high. This sort missed our check against the temperatures at which chlorosilanes and TiCl₄ begin to etch fluoride powders, which tests only an order. Over 17 cases, the energy of an atom's whole removal from one flat face in r²SCAN+rVV10 put 28 of 38 like pairs (74%) in the measured order, where the mark was 75% and chance gives 50%. Those cases rest on seven slabs, and no other ligand or sort of surface was tested. With two or more ligands on the atom, one search alone can miss a far lower form. "], "members": [{"member": "amorphous ZrF₄", "note": "[surface] + H₂ → [Zr with 1 H] + HF. With 1 H, 1 H lies under the surface, and no way there was calculated. So that state's energy isn't that of binding on top. Its own record lists a doubt.", "r²SCAN+rVV10": 2.02, "HSE06-D3(BJ)": 1.84, "rev-vdW-DF2": 2.04, "ωB97M-V": 1.99}, {"member": "β-ZrF₄(-111)", "note": "[surface] + H₂ → [Zr with 1 H] + HF. With 1 H, 1 H lies under the surface, and no way there was calculated. So that state's energy isn't that of binding on top. With 1 H, the Zr atom has moved 3.0 Å from its site.", "r²SCAN+rVV10": 2.31, "HSE06-D3(BJ)": 2.07, "rev-vdW-DF2": 2.18, "RPBE": 2.05, "ωB97M-V": 2.35}, {"member": "β-ZrF₄(100)", "note": "[surface] + H₂ → [Zr with 1 H] + HF. With 1 H, 1 H lies under the surface, and no way there was calculated. So that state's energy isn't that of binding on top.", "r²SCAN+rVV10": 2.3, "HSE06-D3(BJ)": 2.03, "rev-vdW-DF2": 2.13, "RPBE": 1.85, "ωB97M-V": 2.23}, {"member": "β-ZrF₄(100) with one added ZrF₄ unit", "note": "[surface] + H₂ → [Zr with 1 H] + HF. It starts from a rebuilt surface, 0.06 eV below the prepared one in r²SCAN+rVV10, in which the Zr atom has 6 F as neighbours. HSE06-D3(BJ), rev-vdW-DF2 and above all RPBE put the prepared surface below the rebuilt one, which shifts their values wherever only one side is rebuilt. With 1 H, 1 H lies under the surface, and no way there was calculated. So that state's energy isn't that of binding on top.", "r²SCAN+rVV10": 2.11, "HSE06-D3(BJ)": 1.78, "rev-vdW-DF2": 1.95, "ωB97M-V": 2.06}]}, {"quantity": "the energy for the atom to leave with its ligands, in eV", "methods_and_checks": ["A model of a step in thermal atomic layer etching. Materials and reagents are varied systematically, so this pair needn't be a known or workable etch. Each value is the energy of its equation's right side less the left, so a large positive one is a very unfavourable step. What isn't in square brackets is a gas. Each gas is the one written molecule, though some would condense or form dimers, as those of Al and Ga do strongly. Plane-wave PAW DFT, with no zero-point terms. Learned potentials proposed the structures, r²SCAN+rVV10 converged them, and any other method is a single point on those. RPBE has no dispersion term, so can put a state that dispersion binds, as it does a large adsorbed molecule, far too high. This sort missed our check against the temperatures at which chlorosilanes and TiCl₄ begin to etch fluoride powders, which tests only an order. Over 17 cases, the energy of an atom's whole removal from one flat face in r²SCAN+rVV10 put 28 of 38 like pairs (74%) in the measured order, where the mark was 75% and chance gives 50%. Those cases rest on seven slabs, and no other ligand or sort of surface was tested. With two or more ligands on the atom, one search alone can miss a far lower form. "], "members": [{"member": "amorphous ZrF₄", "note": "[Zr with 1 H] → [vacancy] + ZrHF₃. With 1 H, 1 H lies under the surface, and no way there was calculated. So that state's energy isn't that of binding on top. Its own record lists a doubt.", "r²SCAN+rVV10": 3.2, "HSE06-D3(BJ)": 2.95, "rev-vdW-DF2": 2.55, "RPBE": 1.13, "ωB97M-V": 3.1}, {"member": "β-ZrF₄(-111)", "note": "[Zr with 1 H] → [vacancy] + ZrHF₃. With 1 H, 1 H lies under the surface, and no way there was calculated. So that state's energy isn't that of binding on top. With 1 H, the Zr atom has moved 3.0 Å from its site.", "r²SCAN+rVV10": 2.68, "HSE06-D3(BJ)": 2.4, "rev-vdW-DF2": 2.04, "ωB97M-V": 2.51}, {"member": "β-ZrF₄(100)", "note": "[Zr with 1 H] → [vacancy] + ZrHF₃. With 1 H, 1 H lies under the surface, and no way there was calculated. So that state's energy isn't that of binding on top.", "r²SCAN+rVV10": 3.4, "HSE06-D3(BJ)": 3.13, "rev-vdW-DF2": 2.64, "RPBE": 0.9, "ωB97M-V": 3.38}, {"member": "β-ZrF₄(100) with one added ZrF₄ unit", "note": "[Zr with 1 H] → [vacancy] + ZrHF₃. It starts from a rebuilt surface, 0.06 eV below the prepared one in r²SCAN+rVV10, in which the Zr atom has 6 F as neighbours. HSE06-D3(BJ), rev-vdW-DF2 and above all RPBE put the prepared surface below the rebuilt one, which shifts their values wherever only one side is rebuilt. With 1 H, 1 H lies under the surface, and no way there was calculated. So that state's energy isn't that of binding on top.", "r²SCAN+rVV10": 2.24, "HSE06-D3(BJ)": 1.82, "rev-vdW-DF2": 1.46, "ωB97M-V": 2.17}]}, {"quantity": "the energy of the whole removal from this site, in eV", "methods_and_checks": ["A model of a step in thermal atomic layer etching. Materials and reagents are varied systematically, so this pair needn't be a known or workable etch. Each value is the energy of its equation's right side less the left, so a large positive one is a very unfavourable step. What isn't in square brackets is a gas. Each gas is the one written molecule, though some would condense or form dimers, as those of Al and Ga do strongly. Plane-wave PAW DFT, with no zero-point terms. Learned potentials proposed the structures, r²SCAN+rVV10 converged them, and any other method is a single point on those. RPBE has no dispersion term, so can put a state that dispersion binds, as it does a large adsorbed molecule, far too high. This sort missed our check against the temperatures at which chlorosilanes and TiCl₄ begin to etch fluoride powders, which tests only an order. Over 17 cases, the energy of an atom's whole removal from one flat face in r²SCAN+rVV10 put 28 of 38 like pairs (74%) in the measured order, where the mark was 75% and chance gives 50%. Those cases rest on seven slabs, and no other ligand or sort of surface was tested. With two or more ligands on the atom, one search alone can miss a far lower form. "], "members": [{"member": "amorphous ZrF₄", "note": "[surface] + H₂ → [vacancy] + ZrHF₃ + HF. Its own record lists a doubt.", "r²SCAN+rVV10": 5.23, "HSE06-D3(BJ)": 4.79, "rev-vdW-DF2": 4.59, "ωB97M-V": 5.09}, {"member": "β-ZrF₄(-111)", "note": "[surface] + H₂ → [vacancy] + ZrHF₃ + HF.", "r²SCAN+rVV10": 5.0, "HSE06-D3(BJ)": 4.48, "rev-vdW-DF2": 4.23, "RPBE": 2.63, "ωB97M-V": 4.86}, {"member": "β-ZrF₄(100)", "note": "[surface] + H₂ → [vacancy] + ZrHF₃ + HF.", "r²SCAN+rVV10": 5.7, "HSE06-D3(BJ)": 5.16, "rev-vdW-DF2": 4.77, "RPBE": 2.76, "ωB97M-V": 5.6}, {"member": "β-ZrF₄(100) with one added ZrF₄ unit", "note": "[surface] + H₂ → [vacancy] + ZrHF₃ + HF. It starts from a rebuilt surface, 0.06 eV below the prepared one in r²SCAN+rVV10, in which the Zr atom has 6 F as neighbours. HSE06-D3(BJ), rev-vdW-DF2 and above all RPBE put the prepared surface below the rebuilt one, which shifts their values wherever only one side is rebuilt.", "r²SCAN+rVV10": 4.35, "HSE06-D3(BJ)": 3.6, "rev-vdW-DF2": 3.41, "ωB97M-V": 4.23}]}, {"quantity": "the energy to take up the last ligand from another reagent, in eV", "methods_and_checks": ["A model of a step in thermal atomic layer etching. Materials and reagents are varied systematically, so this pair needn't be a known or workable etch. Each value is the energy of its equation's right side less the left, so a large positive one is a very unfavourable step. What isn't in square brackets is a gas. Each gas is the one written molecule, though some would condense or form dimers, as those of Al and Ga do strongly. Plane-wave PAW DFT, with no zero-point terms. Learned potentials proposed the structures, r²SCAN+rVV10 converged them, and any other method is a single point on those. RPBE has no dispersion term, so can put a state that dispersion binds, as it does a large adsorbed molecule, far too high. This sort missed our check against the temperatures at which chlorosilanes and TiCl₄ begin to etch fluoride powders, which tests only an order. Over 17 cases, the energy of an atom's whole removal from one flat face in r²SCAN+rVV10 put 28 of 38 like pairs (74%) in the measured order, where the mark was 75% and chance gives 50%. Those cases rest on seven slabs, and no other ligand or sort of surface was tested. With two or more ligands on the atom, one search alone can miss a far lower form. "], "members": [{"member": "amorphous ZrF₄", "note": "[surface] + SiH₄ → [Zr with 1 H] + SiH₃F. With 1 H, 1 H lies under the surface, and no way there was calculated. So that state's energy isn't that of binding on top. Its own record lists a doubt.", "r²SCAN+rVV10": 0.86, "HSE06-D3(BJ)": 0.84, "ωB97M-V": 0.89}, {"member": "β-ZrF₄(-111)", "note": "[surface] + SiH₄ → [Zr with 1 H] + SiH₃F. With 1 H, 1 H lies under the surface, and no way there was calculated. So that state's energy isn't that of binding on top. With 1 H, the Zr atom has moved 3.0 Å from its site.", "r²SCAN+rVV10": 1.16, "HSE06-D3(BJ)": 1.08, "rev-vdW-DF2": 1.08, "RPBE": 1.08}, {"member": "β-ZrF₄(100)", "note": "[surface] + SiH₄ → [Zr with 1 H] + SiH₃F. With 1 H, 1 H lies under the surface, and no way there was calculated. So that state's energy isn't that of binding on top.", "r²SCAN+rVV10": 1.14, "HSE06-D3(BJ)": 1.03, "rev-vdW-DF2": 1.03, "RPBE": 0.88, "ωB97M-V": 1.12}, {"member": "β-ZrF₄(100) with one added ZrF₄ unit", "note": "[surface] + SiH₄ → [Zr with 1 H] + SiH₃F. It starts from a rebuilt surface, 0.06 eV below the prepared one in r²SCAN+rVV10, in which the Zr atom has 6 F as neighbours. HSE06-D3(BJ), rev-vdW-DF2 and above all RPBE put the prepared surface below the rebuilt one, which shifts their values wherever only one side is rebuilt. With 1 H, 1 H lies under the surface, and no way there was calculated. So that state's energy isn't that of binding on top.", "r²SCAN+rVV10": 0.95, "ωB97M-V": 0.96}]}, {"quantity": "the energy of the whole removal from this site by that reagent, in eV", "methods_and_checks": ["A model of a step in thermal atomic layer etching. Materials and reagents are varied systematically, so this pair needn't be a known or workable etch. Each value is the energy of its equation's right side less the left, so a large positive one is a very unfavourable step. What isn't in square brackets is a gas. Each gas is the one written molecule, though some would condense or form dimers, as those of Al and Ga do strongly. Plane-wave PAW DFT, with no zero-point terms. Learned potentials proposed the structures, r²SCAN+rVV10 converged them, and any other method is a single point on those. RPBE has no dispersion term, so can put a state that dispersion binds, as it does a large adsorbed molecule, far too high. This sort missed our check against the temperatures at which chlorosilanes and TiCl₄ begin to etch fluoride powders, which tests only an order. Over 17 cases, the energy of an atom's whole removal from one flat face in r²SCAN+rVV10 put 28 of 38 like pairs (74%) in the measured order, where the mark was 75% and chance gives 50%. Those cases rest on seven slabs, and no other ligand or sort of surface was tested. With two or more ligands on the atom, one search alone can miss a far lower form. "], "members": [{"member": "amorphous ZrF₄", "note": "[surface] + SiH₄ → [vacancy] + ZrHF₃ + SiH₃F. Its own record lists a doubt.", "r²SCAN+rVV10": 4.07, "HSE06-D3(BJ)": 3.8, "rev-vdW-DF2": 3.49, "ωB97M-V": 3.98}, {"member": "β-ZrF₄(-111)", "note": "[surface] + SiH₄ → [vacancy] + ZrHF₃ + SiH₃F.", "r²SCAN+rVV10": 3.84, "HSE06-D3(BJ)": 3.48, "rev-vdW-DF2": 3.13, "RPBE": 1.66, "ωB97M-V": 3.75}, {"member": "β-ZrF₄(100)", "note": "[surface] + SiH₄ → [vacancy] + ZrHF₃ + SiH₃F.", "r²SCAN+rVV10": 4.55, "HSE06-D3(BJ)": 4.16, "rev-vdW-DF2": 3.67, "RPBE": 1.78, "ωB97M-V": 4.5}, {"member": "β-ZrF₄(100) with one added ZrF₄ unit", "note": "[surface] + SiH₄ → [vacancy] + ZrHF₃ + SiH₃F. It starts from a rebuilt surface, 0.06 eV below the prepared one in r²SCAN+rVV10, in which the Zr atom has 6 F as neighbours. HSE06-D3(BJ), rev-vdW-DF2 and above all RPBE put the prepared surface below the rebuilt one, which shifts their values wherever only one side is rebuilt.", "r²SCAN+rVV10": 3.19, "HSE06-D3(BJ)": 2.6, "rev-vdW-DF2": 2.31, "ωB97M-V": 3.13}]}]}